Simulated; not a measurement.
{"formula": "CsNpSnSe3", "space_group": "P2_1/m", "property": "electric field gradients and quadrupole couplings", "method": {"name": "r²SCAN+rVV10", "program": "dft", "known_error": "In our tests on 74 crystals, none a known magnet or with a U, 83 quadrupole couplings lay typically 10% from the measured ones, but small ones can be far off, and in four salts with nearly degenerate d orbitals Fe's Mössbauer splittings were mostly 1.6 to 3 times too large."}, "notes": ["The gradients are for atoms at rest. Vzz is the tensor's principal value of largest size. A coupling is the size of eQVzz/h, for the isotope's tabulated quadrupole moment Q (Stone, IAEA, INDC(NDS)-0833, 2021). A site's number counts its element's sites in the structure's order.", "Spin–orbit coupling is left out, which can move the gradients at and beside Np and Sn. In our tests it moved some heavy elements' by next to nothing, and Bi's in Bi₂Se₃ by over half.", "The gradients are those of the magnetic state, whose order, uneven filling of the orbitals or slight distortion can give a site a gradient or an asymmetry that the structure's symmetry forbids. Where it makes a site's atoms differ, the largest is given. An NQR line leaves out the hyperfine field of that order, which would split it.", "The remaining notes are on the crystal's structure and ground state.", "A partly filled 5f shell has several states in r²SCAN, and a calculation can end in one that is up to 0.1 eV per atom above the lowest, with another gap and another ranking of the magnetic orders.", "The ground state's moments on neptunium are the spins alone, without the orbital moments that spin–orbit coupling brings. The real moments on neptunium, and their order, may be quite different, or they may vanish.", "r²SCAN puts the filled 5f levels of neptunium too high and the empty ones too low, so the real gap may be much wider than r²SCAN's.", "The ground state's two gaps alone don't show whether spin–orbit coupling has inverted the bands.", "With spin–orbit coupling a gap in r²SCAN+rVV10 is usually too narrow, unless the bands are inverted, so it needn't be nearer the real one than the gap without.", "r²SCAN+rVV10 can choose the wrong magnetic order, or give one to a crystal that really has none."], "caution": "Some of these results are doubtful; see the notes after them.", "structure": {"cell": {"a": 9.194, "b": 4.243, "c": 11.608, "beta": 109.53}, "sites": [["Cs", "2e", 0.231, 0.25, 0.2704], ["Np", "2e", 0.6397, 0.25, 0.1534], ["Sn", "2e", 0.1367, 0.25, 0.5605], ["Se", "2e", 0.1194, 0.25, 0.7825], ["Se", "2e", 0.5921, 0.25, 0.8939], ["Se", "2e", 0.66, 0.25, 0.4165]], "relaxed_in": "r²SCAN+rVV10", "starting_structure": "a calculated one from the Alexandria database"}, "values": {"sites": {"Cs": {"Vzz_1e21_V_per_m2": -6.78, "asymmetry": 0.34, "Vzz_axis": "at 45° to its shortest bond (to Se)", "isotope": "133Cs", "quadrupole_coupling_size_MHz": 0.562, "highest_NQR_line_MHz": 0.119}, "Np": {"Vzz_1e21_V_per_m2": null}, "Sn": {"Vzz_1e21_V_per_m2": -11.4, "asymmetry": 0.18}, "Se1": {"Vzz_1e21_V_per_m2": 23.3, "asymmetry": 0.09}, "Se2": {"Vzz_1e21_V_per_m2": 1.93, "asymmetry": 0.96}, "Se3": {"Vzz_1e21_V_per_m2": -18.4, "asymmetry": 0.81}}}, "ground_state": {"method": "r²SCAN+rVV10", "program": "dft", "energy_above_hull_meV_per_atom": 20, "magnetic_order": "ferromagnetic", "kind_of_order_is_decided_in_this_method": false}, "notes_on_the_results": {"notes": ["In 10²¹ V/m², Vzz comes out as +7.47 (asymmetry 0.40) at Np. That isn't given as a value, since the f shell may be partly filled, and this calculation can't be relied on for which of its orbitals are filled.", "Where the asymmetry is near 1, Vzz's sign and axis say little.", "The remaining notes are on the crystal's structure and ground state.", "The magnetic order is undecided, since an order that lay near or below parallel spins in rougher runs has no final run on this structure."]}, "run_times": {"this_property": ["r²SCAN+rVV10 single point with electric field gradients (24 atoms, 48 k-points, spin-polarised): 6.7 min on 16 vCPUs (Intel Xeon)."]}}